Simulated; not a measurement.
{"formula": "K2HBO2", "space_group": "Cmc2_1", "property": "refractive index and optical absorption", "method": {"name": "r²SCAN by independent particles, moved to HSE06's gap, without excitons, local fields, phonons or spin–orbit coupling", "program": "dft", "known_error": "In our tests on 54 crystals with direct gaps over 1.2 eV, it missed the refractive index measured below the gap by 3% on average, while Abbe numbers were about a quarter too high, and absorption near the edge was often only half the measured."}, "notes": ["The onsets share the error of HSE06's gap. In our tests on 19 crystals other than halides to which it gave over 6 eV, HSE06 missed the measured gap, mostly an edge of absorption, by 0.65 eV on average, and was usually too narrow.", "Coordinates of k are in the reciprocal axes of the conventional cell.", "The remaining notes are on the crystal's structure and ground state.", "The gap in r²SCAN is typically 20 to 30% too narrow, by our tests."], "structure": {"cell": {"a": 11.071, "b": 5.803, "c": 5.676}, "sites": [["K", "8b", 0.1501, 0.2466, 0], ["H", "4a", 0, 0.4352, 0.3127], ["B", "4a", 0, 0.2762, 0.4677], ["O", "8b", 0.1114, 0.2075, 0.5304]], "relaxed_in": "r²SCAN", "starting_structure": "a calculated one from the Alexandria database"}, "values": {"refractive_index_at_long_wavelengths": 1.57, "electronic_permittivity": 2.48, "refractive_index_at_589_nm": 1.59, "refractive_index_at_589_nm_by_polarisation": {"along a": 1.63, "along b": 1.58, "along c": 1.57}, "birefringence_at_long_wavelengths": 0.052, "birefringence_at_589_nm": 0.054, "abbe_number": 46, "onset_of_direct_absorption_at_1_per_μm_eV": 6.26, "onset_above_band_gap_eV": 0.09, "onset_of_direct_absorption_at_10_per_μm_eV": 6.44, "direct_absorption_at_589_nm_per_μm": 0, "efficiency_of_an_ideal_solar_cell_0.5_μm_thick_by_direct_absorption_percent": 0.0}, "ground_state": {"method": "r²SCAN", "program": "dft", "energy_above_hull_meV_per_atom": 54, "magnetic_order": "none"}, "notes_on_the_results": {"notes": ["Every transition is moved up by 0.95 eV, which makes the least direct gap 6.24 eV, as in HSE06. The band gap in HSE06 is 6.17 eV, and without phonons nothing is absorbed between the two.", "The transition across r²SCAN's least direct gap, at a point near k = (0, 0.33, 0), is weak: its Kane energy 2|p|²/m is 0.17 eV, as a mean over polarisations (0.00 along a, 0.03 along b and 0.48 along c). The first transition at that point whose mean Kane energy is 1 eV or more lies 1.22 eV higher.", "Some polarisation reaches 1 per μm at 6.24 eV, and at 6.44 eV all of them do, a spread of 0.21 eV. By axis, it is first reached at 6.44 eV along a, 6.26 eV along b and 6.24 eV along c.", "Up to 13 eV, the mean ε₂, smoothed by 0.1 eV, has peaks of 2.3 at 7.8 eV, 2.2 at 10.7 eV, 2.0 at 11.2 eV and 2.0 at 12.4 eV."]}, "run_times": {"this_property": ["HSE06 single point with band energies (12 atoms, 36 k-points, bands at 5 k-points): 18 s on 16 vCPUs (Intel Xeon).", "r²SCAN single point with independent-particle optics (12 atoms, 96 k-points, 48-point k-mesh for the optics, 73 bands, k·p interpolation between the k-points): 57 s on 4 vCPUs (Intel Xeon).", "r²SCAN single point with independent-particle optics (12 atoms, 96 k-points, 1 k-point for the optics, 25 empty bands): 10 s on 4 vCPUs (Intel Xeon).", "Together these used 9.3 vCPU-minutes."]}}